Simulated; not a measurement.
{"formula": "Li3Ir2H9", "space_group": "P6_3/mmc", "property": "band gap", "method": {"name": "HSE06, without phonons or spin–orbit coupling, but for the values that name the coupling", "program": "dft", "known_error": "In our tests on nine compounds of Pd, Pt or Ir without moments, none an oxide, fluoride or chloride, HSE06 missed the measured gap by 0.3 eV on average, either way."}, "notes": ["If this gap lies between the filled and the empty d levels of Ir, excitations within that shell can absorb light far below it.", "The change that spin–orbit coupling makes to the gap is from HSE06 made self-consistent with it."], "values": {"band_gap_eV": 2.94, "gap_type": "direct", "valence_top_at": "M", "conduction_bottom_at": "M", "least_direct_gap_eV": 2.94, "band_gap_with_spin_orbit_eV": 2.85, "least_direct_gap_with_spin_orbit_eV": 2.85}, "structure": {"cell": {"a": 4.638, "c": 12.928}, "sites": [["Li", "2b", 0, 0, 0.25], ["Li", "4f", "1/3", "2/3", 0.0684], ["Ir", "4f", "1/3", "2/3", 0.6533], ["H", "6h", 0.4991, 0.9982, 0.25], ["H", "12k", 0.1827, 0.3654, 0.5723]], "relaxed_in": "r²SCAN", "starting_structure": "a calculated one from the Alexandria database"}, "ground_state": {"method": "r²SCAN", "program": "dft", "energy_above_hull_meV_per_atom": 31, "band_gap_eV": 2.04, "band_gap_with_spin_orbit_eV": 1.95, "magnetic_order": "none"}, "run_times": {"this_property": ["HSE06 single point with band energies (28 atoms, 50 k-points, bands at 4 k-points): 25 s on 16 vCPUs (Intel Xeon).", "HSE06 single point (28 atoms, 32 k-points): 10 s on 16 vCPUs (Intel Xeon).", "HSE06+SOC single point (28 atoms, 32 k-points): 58 s on 16 vCPUs (Intel Xeon).", "Together these used 25 vCPU-minutes."]}}